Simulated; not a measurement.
{"formula": "Sn(PF6)F", "space_group": "P1", "property": "point defect", "of": {"defect": "interstitial F"}, "method": {"name": "r²SCAN+rVV10 supercell at one k-point, searched from several starting structures in PBEsol, relaxed in VASP, given its energies by single points in our DFT code, corrected for its size, and set against HSE06's band edges", "program": "VASP 6.6.1 for the supercells' structures, with our DFT code for their energies, our DFT code for the band edges and the permittivity, and pydefect 0.10.1 for the correction", "known_error": "This sort of defect wasn't checked systematically, but donors' levels deeper than 0.1 eV were 0.4 eV from measured ones on average, and anion vacancies' 0.6 eV; formation energies were 0.5 eV off for Schottky and Frenkel pairs, nearly all in halides, and a like calculation of neutral oxygen vacancies was 0.8 eV off. All those tests but the oxygen vacancies' had VASP's energies for the supercells, and not our DFT code's. The cells weren't relaxed again in our DFT code, which would usually change the energies only slightly. A capture's relaxation and emission peak are more sensitive to that."}, "notes": ["Charges from +1 to −1 were calculated, in a supercell of 90 atoms whose images lie 10.4 Å apart. There, at one mean-value k-point, away from Γ, VASP relaxed nine defect structures with PBEsol, and then, with r²SCAN+rVV10, the best at each charge that the defect held. A relaxation stops, often at its first step in the second functional, once it is predicted to gain under 4 meV more in the first or 8 meV in the second, and that gain is counted. One that runs out of steps may have up to 50 meV left. The size correction (after Kumagai and Oba) uses a static permittivity of 10.9 to 17.9 by axis.", "The remaining notes are on the crystal's structure and ground state.", "The gap of a halide in r²SCAN+rVV10 is typically 25 to 35% too narrow, by our tests."], "caution": "Some of these results are doubtful; see the notes after them.", "values": {"host_band_gap_eV": 6.24, "stable_charges": null, "transition_levels": [{"charges": "+1/-1", "above_valence_band_eV": 2.81, "below_conduction_band_eV": 3.43}], "formation_energy_with_fermi_level_at_valence_band_top_eV": {"+1": -1.01, "0": 2.06, "-1": 4.61}, "formation_energy_with_fermi_level_in_mid_gap_eV": 1.49, "growth_for_these_energies": {"favours_the_defect": "most", "chemical_potentials_from_elements_at_0_K_eV": {"F": -2.87}, "in_equilibrium_with": ["solid PF₅ from the Materials Project", "solid SnF₃ (structure by analogy)"]}, "opposite_growth": {"chemical_potentials_from_elements_at_0_K_eV": {"F": -3.48}, "in_equilibrium_with": ["elemental P", "solid Sn₃F₈ from the Materials Project"], "adds_to_formation_energy_eV": 0.6}, "capture_of_a_carrier": {"charge_before": 0, "captures": "electron", "zero_phonon_line_eV": 3.69, "relaxation_energy_eV": 1.95, "mean_phonon_energy_meV": 53, "huang_rhys_factor": 37.1, "classical_barrier_to_nonradiative_capture_eV": 0.39, "emission_peak_if_radiative_eV": 1.74, "emission_width_at_300_K_eV": 0.86}}, "structure": {"cell": {"a": 4.697, "b": 6.998, "c": 7.218, "alpha": 105.32, "beta": 103.42, "gamma": 90.5}, "sites": [["Sn", "1a", 0, 0, 0], ["Sn", "1a", 0.3491, 0.6933, 0.597], ["P", "1a", 0.5954, 0.5394, 0.0864], ["P", "1a", 0.887, 0.158, 0.5167], ["F", "1a", 0.0279, 0.9495, 0.4279], ["F", "1a", 0.0847, 0.1621, 0.7375], ["F", "1a", 0.1533, 0.2774, 0.4795], ["F", "1a", 0.3365, 0.4197, 0.1269], ["F", "1a", 0.3923, 0.5331, 0.8649], ["F", "1a", 0.4656, 0.7466, 0.1751], ["F", "1a", 0.5396, 0.9243, 0.868], ["F", "1a", 0.627, 0.0338, 0.5547], ["F", "1a", 0.6955, 0.1438, 0.2962], ["F", "1a", 0.7233, 0.3342, 0.9894], ["F", "1a", 0.7583, 0.3624, 0.6064], ["F", "1a", 0.8007, 0.5497, 0.301], ["F", "1a", 0.8573, 0.6612, 0.0399], ["F", "1a", 0.986, 0.7701, 0.7274]], "relaxed_in": "r²SCAN+rVV10", "starting_structure": "a guess, made by putting other elements into another crystal's structure, and relaxing or resizing it with learned potentials"}, "ground_state": {"method": "r²SCAN+rVV10", "program": "our DFT code", "energy_above_hull_meV_per_atom": 0, "magnetic_order": "none"}, "notes_on_the_results": {"notes": ["Aligned by the mean electrostatic potential, HSE06's valence-band top lies 0.47 eV below r²SCAN+rVV10's, and its conduction-band bottom 0.40 eV above r²SCAN+rVV10's, whose gap is 5.38 eV with the supercell's settings. These values leave out spin–orbit coupling, which narrows the ground state's gap by 0.05 eV. Unless it is said below, a deep level stays put while those edges move, so its depth changes by that edge's shift.", "The formation energies and levels are from single points in our DFT code with r²SCAN+rVV10, at the same k-point, on the structures that VASP relaxed: the perfect cell's and the defect's at charges of +1, 0 and −1. The elements' energies are our DFT code's too, as the chemical potentials are. The structures, the spins, the orbitals that decide which states count and the relaxation that follows a capture are VASP's. So are r²SCAN's own gap and band edges above, and the energy by which the perfect crystal traps a carrier, which therefore compares only roughly with the energies here.", "The level (+1/−1) takes more than one electron at once (negative U), and there the charge 0 lies 0.26 eV higher.", "At a charge of −1, it has 1 Sn at 1.95 Å. At a charge of +1, it has 1 Sn at 1.87 Å, and 2 Sn atoms have moved 0.9 to 1.0 Å away from it.", "From its element at 0 K, whatever else that would form, it costs 2.87 eV less.", "At a charge of 0 the defect can capture an electron from the conduction-band bottom, which frees 3.69 eV. The atoms then move, by 5.5 amu^½ Å in mass-weighted distance, and give 1.95 eV to phonons, so the emission peaks at 1.74 eV. Of that relaxation, 0.62 eV is the correction for the cell's size, mostly for the ions' polarisation beyond it. The motion and its forces are only those within the cell. By the forces that set off that motion, the phonons' mean energy is 53 meV, and so the Huang–Rhys factor is 37. That makes the band 0.75 eV wide at half its height in the cold, and 0.86 eV at 300 K. The two states' parabolas cross 0.39 eV up, which is the classical barrier to capture without light. Any error in HSE06's gap passes into these energies. This capture is at the level (0/−1), 2.55 eV above the valence-band top and 3.69 eV below the conduction-band bottom. That isn't among the levels above, since the state at a charge of 0 misses being stable by 0.26 eV where it comes nearest. In that state, with one unpaired electron and 50% of the atoms' spin on one Sn, it has 1 Sn at 1.93 Å. Stiff modes rule the phonons' mean energy, so the Huang–Rhys factor is a lower bound. The electron is taken from its band's edge, though by this method it first traps itself in this crystal, by 1.26 eV, which would lower the zero-phonon line by as much. In our tests in GaN, this method's emission peaks were 0.15 to 0.9 eV too low.", "At a charge of +1 at least one starting structure didn't settle, or rearranged the whole cell, and is left out.", "A separate search, for the crystal's doping limits, found this defect lower, with a formation energy at the valence-band top of −1.42 eV at a charge of +2 (for a charged state, that is VASP's energy plus the two codes' difference in this study). So which charges are stable isn't settled, nor is any level or energy that this undercuts.", "These numbers aren't settled, and are only for information. The charges that came out stable are +1 and −1.", "F₂ is taken as no richer than at 1000 K and 1 bar, and all else is at 0 K. With the Fermi level less than 1.01 eV above the valence-band top, or less than 1.64 eV below the conduction-band bottom, its energy is below zero, so it would form until it had pushed the Fermi level back.", "Each charge's spin was chosen at a k-point that splits degenerate levels, and in PBEsol unless another came close there, so a higher one may be the true one. Only its likeliest places were calculated, so a lower one may have been missed. Only the nearest neighbours are listed, so longer bonds may be left out. HSE06 often makes so wide a gap too narrow, by a few tenths of an eV or, in the widest, by over 2 eV, so levels may lie further from one edge or both than is given, and one just inside the true gap may be missed. The edges' error also passes into the formation energies of charged states, and of those with a shallow or localised carrier."]}, "run_times": {"this_property": ["Our DFT code, r²SCAN single point (18 atoms, 45 k-points): 16 s on 4 vCPUs (AMD EPYC).", "Our DFT code, r²SCAN single point (18 atoms, 200 k-points): 14 s on 16 vCPUs (AMD EPYC).", "Our DFT code, r²SCAN single point with band energies, 3 runs (18 atoms, 45 k-points): from 6 s (bands at 30 k-points) to 20 s (bands at 170 k-points) on 16 vCPUs, summing to 37 s.", "Our DFT code, HSE06 single point with band energies (18 atoms, 36 k-points, bands at 2 k-points): 2.1 min on 16 vCPUs (Intel Xeon).", "Our DFT code, r²SCAN single point with band energies (18 atoms, 96 k-points, bands at 4 k-points): 6 s on 16 vCPUs (AMD EPYC).", "Our DFT code, r²SCAN DFPT Γ-point phonons, permittivity and Born charges with their ground state (18 atoms, 45 k-points, further k-points of its own for the field's response): 96 s on 16 vCPUs (Intel Xeon).", "pydefect, finite-size charge corrections, 12 runs: 2 to 3 s each on 4 vCPUs, summing to 32 s.", "Our DFT code, r²SCAN+rVV10 single point, 4 runs (1 k-point): from 35 s (90 atoms) to 68 s (91 atoms, spin-polarised) on 4 vCPUs (Intel Xeon), summing to 3.0 min.", "Our DFT code, r²SCAN+rVV10 single point with band energies (18 atoms, 96 k-points, bands at 4 k-points): 56 s on 4 vCPUs (Intel Xeon).", "Its runs, timed or not, include those on the perfect crystal, and any on an element, but not those behind its hull of competing phases."]}}